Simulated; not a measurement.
{"formula": "Nb4MoFe", "space_group": "P4/mmm", "property": "magnetic ground state among collinear orders", "method": {"name": "r²SCAN", "program": "dft", "known_error": "On metals of V to Ni other than oxides and halides in our tests, it told rightly whether a magnet has a net moment or is an antiferromagnet in 82 of 96, made strong magnets' net moments 14% too large on average, and gave moments to 13 of 22 that have no magnetic order. Its competing phases and elements may have used any of our builds. Put on one zero, their energies agreed within 0.13 meV per atom in nine of ten, but about one magnetic run in fifty ended in another state."}, "notes": ["The moments are spins alone, and a site's is that within a sphere whose radius is about 0.4 of its atom's shortest bond.", "A label such as Nb1 counts that element's sites, in the structure's order.", "r²SCAN puts the magnetic metals Cr, Fe and Co too low in energy beside many of their compounds, so one that has been made can seem unstable, most of all where that element is among its competing phases.", "Plain r²SCAN's moments in the antiferromagnetic metals that we tested were about right where the measured ones are large, but 1 to 2 μB too high where those are about 2 μB or less. Plain r²SCAN also gives moments, small or large, to many metals that have no magnetic order."], "caution": "Some of these results are doubtful; see the notes after them.", "values": {"magnetic_order": "antiferromagnetic", "kind_of_order_is_decided_in_this_method": true, "net_moment_μB_per_formula_unit": 0.0, "site_moments_μB": {"Nb1": [0.36, -0.36], "Fe": [2.01, -2.01]}, "list_of_orders": [{"order": "spins opposed in none of the Fe–Fe pairs at 3.20 Å and half at 9.67 Å", "energy_meV_per_magnetic_atom": -3.4}, {"order": "the ground state's order (spins opposed in none of the Fe–Fe pairs at 3.20 Å and all at 9.67 Å)", "energy_meV_per_magnetic_atom": -2.7}, {"order": "parallel spins", "energy_meV_per_magnetic_atom": 0}, {"order": "spins opposed in 1/4 of the Fe–Fe pairs at 3.20 Å and none at 9.67 Å", "energy_meV_per_magnetic_atom": 58}, {"order": "spins opposed in all of the Fe–Fe pairs at 3.20 Å and all at 9.67 Å", "energy_meV_per_magnetic_atom": 148}]}, "structure": {"cell": {"a": 3.203, "c": 9.666}, "sites": [["Nb", "2g", 0, 0, 0.3452], ["Nb", "2h", 0.5, 0.5, 0.1645], ["Mo", "1a", 0, 0, 0], ["Fe", "1d", 0.5, 0.5, 0.5]], "relaxed_in": "r²SCAN", "starting_structure": "a guess, made by putting other elements into a known structure and scaling its cell"}, "ground_state": {"method": "r²SCAN", "program": "dft", "energy_above_hull_meV_per_atom": 39}, "notes_on_the_results": {"notes": ["By their coarse meshes of k-points, the list's energies can be several meV off.", "Spins are parallel out to 9.61 Å, and opposed in all of the Fe–Fe pairs at 9.67 Å and in none at 10.13 Å. The spins form alternating (001) layers, 9.7 Å apart.", "This is the lowest state found from 15 collinear starts. The list's distances and energies, per Fe, are from rougher runs with fewer k-points, on the structure relaxed from parallel spins. With the full k-points, and relaxed only where that promised a gain, this state lies 6.8 meV per Fe below parallel spins. Relaxing this order promised next to no gain, so its structure is the one to which the parallel start relaxed. The order that is lowest in the list ends 3.7 meV per Fe above this one. The list leaves out further states, from +85 up."]}}